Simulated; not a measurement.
{"formula": "TaVRh2", "space_group": "P4/mmm", "property": "relaxed structure and formation energy", "method": {"name": "r²SCAN", "program": "dft", "known_error": "On magnetic metals in our tests, it missed measured formation enthalpies by 0.08 eV per atom and volumes by 2% on average. Its competing phases and elements may have used any of our builds. Put on one zero, their energies agreed within 0.13 meV per atom in nine of ten, but about one magnetic run in fifty ended in another state."}, "notes": ["A learned potential took the relaxation's first steps, and DFT finished it. No distortion of lower symmetry was looked for, except any that an order of spins or orbitals brings, so the crystal may be unstable against one.", "The values with spin–orbit coupling rest on a further run, with no atom moved and the spins started along c. All the others leave it out.", "The hull is built from a list of measured and predicted phases of these elements, in the same method. Most of those were relaxed by a learned potential and then loosely by DFT, which in a few left the potential's cell as it was.", "In our tests the cohesive energies of 22 transition metals missed by 0.4 eV per atom on average, and a compound carries its elements' errors in proportion.", "The states at the Fermi level are averaged over about 0.1 eV.", "The formation energy is relative to bcc Ta, bcc V and fcc Rh.", "Our list of phases has no other structure of this formula, so none was compared.", "r²SCAN can give a metal moments that are too large, or that the real one lacks, and can choose the wrong order."], "caution": "Some of these results are doubtful; see the notes after them.", "values": {"formation_energy_eV_per_atom": -0.494, "energy_above_hull_meV_per_atom": 32, "cohesive_energy_eV_per_atom": 6.37, "band_gap_eV": 0.0, "states_at_fermi_level_per_eV_per_atom": 0.67, "unenhanced_sommerfeld_coefficient_mJ_per_K2_per_mol_of_atoms": 1.59, "density_g_per_cm3": 12.34, "volume_Å3_per_atom": 14.73, "magnetic_order": "antiferromagnetic", "kind_of_order_is_decided_in_this_method": true, "net_moment_μB_per_formula_unit": 0.0, "formation_energy_with_spin_orbit_eV_per_atom": -0.496, "band_gap_with_spin_orbit_eV": 0.0, "states_at_fermi_level_with_spin_orbit_per_eV_per_atom": 0.68, "dimensions_of_bonding": 3, "is_polar": false, "nearest_neighbours_Å": {"Ta–Rh": 2.72, "V–Rh": 2.72}, "neighbours": {"Ta": "8 Rh at 2.72 Å and 4 V at 2.82 Å [cuboctahedron]", "V": "8 Rh at 2.72 Å and 4 Ta at 2.82 Å [cuboctahedron]", "Rh": "4 Ta at 2.72 Å, 4 V at 2.72 Å and 4 Rh at 2.82 Å [cuboctahedron]"}, "shortest_distances_of_other_pairs_Å": {"Ta–Ta": 3.71, "V–V": 3.71}, "lowest_mixture_of_other_formulas": [{"formula": "TaRh2", "space_group": "I4_1/amd", "share_of_atoms": 0.625, "formation_energy_eV_per_atom": -0.633, "structure_is_from": "our own calculations"}, {"formula": "V3Rh", "space_group": "Pm-3n", "share_of_atoms": 0.25, "formation_energy_eV_per_atom": -0.365, "structure_is_from": "the Materials Project"}, {"formula": "Ta2V3Rh", "space_group": "P6_3/mmc", "share_of_atoms": 0.125, "formation_energy_eV_per_atom": -0.314, "structure_is_by_analogy": true}], "energy_above_that_mixture_meV_per_atom": 32}, "structure": {"cell": {"a": 3.985, "c": 3.711}, "sites": [["Ta", "1a", 0, 0, 0], ["V", "1c", 0.5, 0.5, 0], ["Rh", "2e", 0, 0.5, 0.5]], "relaxed_in": "r²SCAN", "before_relaxation": {"source": "a calculated one from the Alexandria database", "space_group": "P4/mmm", "cell": {"a": 3.967, "c": 3.778}, "sites": [["Ta", "1a", 0, 0, 0], ["V", "1c", 0.5, 0.5, 0], ["Rh", "2e", 0, 0.5, 0.5]]}}, "notes_on_the_results": {"notes": ["In its magnetic order, a distortion strains the crystal by up to 0.8%, which is averaged out in the structure that is given."]}, "run_times": {"relaxation_and_ground_state": ["The learned potential PET-OMat, first guess at the structure, which DFT may not use (4 atoms): 9 s on 4 vCPUs (AMD EPYC).", "r²SCAN single point, 11 runs: from 4 s (4 atoms, 686 k-points, light settings) to 17 s (8 atoms, 384 k-points, spin-polarised, light settings) on 4 vCPUs (AMD EPYC), summing to 1.8 min.", "r²SCAN single point (8 atoms, 800 k-points, spin-polarised): 12 s on 16 vCPUs (AMD EPYC).", "r²SCAN relaxation (4 atoms, 640 k-points, spin-polarised, 5 steps): 11 s on 4 vCPUs (AMD EPYC).", "r²SCAN relaxation, 2 runs (spin-polarised, 5 steps): 10 s (8 atoms, 300 k-points) and 14 s (4 atoms, 3,528 k-points) on 16 vCPUs (AMD EPYC).", "r²SCAN single point with band energies (8 atoms, 800 k-points, bands at 283 k-points, spin-polarised): 24 s on 16 vCPUs (Intel Xeon).", "r²SCAN single point with density of states (8 atoms, 192 k-points, 1,536-point k-mesh for the density of states, spin-polarised): 16 s on 16 vCPUs (AMD EPYC).", "r²SCAN+SOC single point with density of states (8 atoms, 192 k-points, 1,536-point k-mesh for the density of states): 33 s on 16 vCPUs (AMD EPYC).", "Together these used 38 vCPU-minutes."]}}